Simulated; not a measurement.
{"formula": "C8H13NO3S", "space_group": "P2_1", "property": "band gap", "method": {"name": "HSE06, without phonons or spin–orbit coupling, but for the values that name the coupling", "program": "dft", "known_error": "In our tests on crystals of molecules or rare-gas atoms, HSE06's gap was 2 to 4.6 eV narrower than our G₀W₀'s and 3.8 narrower than one measured band gap, though 0.3 above one edge of absorption."}, "notes": ["Coordinates of k are in the reciprocal axes of the conventional cell."], "values": {"band_gap_eV": 6.53, "gap_type": "indirect", "valence_top_at": "zone-boundary point k = (0.5, 0, 0)", "conduction_bottom_at": "Γ", "least_direct_gap_eV": 6.63, "least_direct_gap_at": "Γ", "band_gap_with_spin_orbit_eV": 6.53}, "structure": {"cell": {"a": 6.084, "b": 8.856, "c": 7.946, "beta": 93.56}, "sites": [["C", "2a", 0.0365, 0, 0.2017], ["C", "2a", 0.035, 0.3698, 0.9196], ["C", "2a", 0.0976, 0.6282, 0.535], ["C", "2a", 0.1587, 0.5404, 0.6953], ["C", "2a", 0.2861, 0.3533, 0.9258], ["C", "2a", 0.3406, 0.6132, 0.8096], ["C", "2a", 0.3554, 0.2973, 0.7551], ["C", "2a", 0.3911, 0.5081, 0.9628], ["H", "2a", 0.0157, 0.8918, 0.9532], ["H", "2a", 0.0424, 0.7638, 0.1236], ["H", "2a", 0.0614, 0.0918, 0.5222], ["H", "2a", 0.0831, 0.1008, 0.1332], ["H", "2a", 0.1034, 0.7496, 0.5512], ["H", "2a", 0.1769, 0.9679, 0.2862], ["H", "2a", 0.2859, 0.7248, 0.8483], ["H", "2a", 0.3056, 0.1802, 0.7314], ["H", "2a", 0.3411, 0.2725, 0.0228], ["H", "2a", 0.3243, 0.5544, 0.0765], ["H", "2a", 0.4311, 0.9959, 0.0109], ["H", "2a", 0.4861, 0.6308, 0.7383], ["H", "2a", 0.4655, 0.8039, 0.2518], ["O", "2a", 0.2465, 0.3273, 0.3192], ["O", "2a", 0.268, 0.5919, 0.4194], ["O", "2a", 0.4123, 0.9252, 0.544], ["N", "2a", 0.2421, 0.396, 0.6271], ["S", "2a", 0.3508, 0.4233, 0.446]], "relaxed_in": "r²SCAN+rVV10", "starting_structure": "a measured one from the Crystallography Open Database"}, "ground_state": {"method": "r²SCAN+rVV10", "program": "dft", "energy_above_hull_meV_per_atom": 196, "band_gap_eV": 5.36, "magnetic_order": "none"}, "notes_on_the_results": {"notes": ["Spin–orbit coupling doesn't change the gap in r²SCAN on this structure, and so is taken not to change HSE06's.", "The remaining notes are on the crystal's structure and ground state.", "Its volume ends 5% smaller than in the measured structure from which it began. The calculation leaves out thermal and zero-point expansion."]}, "run_times": {"this_property": ["HSE06 single point with band energies (52 atoms, 16 k-points, bands at 4 k-points): 43 s on 16 vCPUs (Intel Xeon).", "r²SCAN single point, 2 runs (52 atoms): 7 s (24 k-points) and 23 s (90 k-points) on 16 vCPUs.", "r²SCAN single point with band energies, 2 runs (52 atoms, 24 k-points): 15 s (bands at 25 k-points) and 36 s (bands at 76 k-points) on 16 vCPUs (AMD EPYC).", "r²SCAN+SOC single point with band energies (52 atoms, 24 k-points, with a search for the band edges over many further k-points): 1.7 min on 16 vCPUs (AMD EPYC).", "Together these used 60 vCPU-minutes.", "Of these, the runs added for a study of the band edges with spin–orbit coupling (methods run: r²SCAN, r²SCAN+SOC) used 48 vCPU-minutes.", "A calculation may also rest on runs that weren't added for it."]}}